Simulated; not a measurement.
{"formula": "U3F12·H2O", "space_group": "Cm", "property": "Bader charges", "method": {"name": "r²SCAN+U (U = 1 eV on uranium), with Bader's analysis of the density", "program": "our DFT code", "known_error": "In our tests on over 100 crystals, our DFT code's and VASP's mean charges of an element differed by 0.01 e in the median, and by about 0.3 e at most, in perchlorates, where our DFT code's match a calculation with all the electrons."}, "notes": ["Sites are numbered by element in the order of the structure's list, and are given only where an element's atoms differ by 0.05 e or more.", "A Bader charge is not an oxidation state: in a salt it's usually smaller, and in an alloy it also counts how the atoms share the space.", "Our own script averages the atoms' charges, and gives any maximum of the density on a bond between two like atoms of a non-metal or metalloid to those atoms.", "The values leave out spin–orbit coupling.", "The remaining notes are on the crystal's structure and ground state.", "The ground state's moments on uranium are the spins alone, without the orbital moments that spin–orbit coupling brings. The real moments on uranium, and their order, may be quite different, or they may vanish.", "In our tests on UO₂, CeO₂ and CeF₃, the gap in r²SCAN+U was about 1 to 3 eV too narrow (against the measured gaps in Chen and Kaltsoyannis, J. Phys. Chem. C 126, 11426, 2022; Lukens et al., Chemical Science, 2023; and Itoh et al., Journal of Luminescence, 2009).", "With spin–orbit coupling a gap in r²SCAN+U is usually too narrow, so it needn't be nearer the real one than the gap without.", "r²SCAN+U can choose the wrong magnetic order, or give one to a crystal that really has none."], "caution": "The crystal's structure or ground state is in some doubt; see the notes after the results.", "values": {"mean_charges_e": {"U": 2.96, "O": -1.23, "H": 0.64, "F": -0.75}, "charges_of_unlike_sites_e": {"F1": -0.75, "F2": -0.75, "F3": -0.8, "F4": -0.74, "F5": -0.74, "F6": -0.74, "F7": -0.74, "F8": -0.74, "F9": -0.74, "F10": -0.75, "F11": -0.75, "F12": -0.75, "F13": -0.74, "F14": -0.75}, "mean_basin_volumes_Å3": {"U": 15.4, "O": 17.5, "H": 1.9, "F": 14.2}}, "structure": {"cell": {"a": 12.227, "b": 11.832, "c": 8.546, "beta": 128.94}, "sites": [["U", "2a", 0, 0, 0], ["U", "2a", 0.3757, 0, 0.6792], ["U", "4b", 0.1053, 0.3108, 0.5127], ["U", "4b", 0.2383, 0.3282, 0.1197], ["O", "2a", 0.0134, 0, 0.7247], ["O", "2a", 0.3279, 0, 0.9234], ["H", "4b", 0.3461, 0.0659, 1.0044], ["H", "4b", 0.4919, 0.4345, 0.6411], ["F", "2a", 0.1908, 0, 0.336], ["F", "2a", 0.5866, 0, 0.4375], ["F", "2a", 0.6615, 0, 0.9022], ["F", "2a", 0.7676, 0, 0.266], ["F", "4b", 0.0074, 0.3632, 0.9274], ["F", "4b", 0.1263, 0.1513, 0.0501], ["F", "4b", 0.1805, 0.3063, 0.3321], ["F", "4b", 0.1763, 0.2644, 0.8279], ["F", "4b", 0.2303, 0.1468, 0.6053], ["F", "4b", 0.3224, 0.3836, 0.7483], ["F", "4b", 0.3949, 0.1759, 0.1981], ["F", "4b", 0.4229, 0.3868, 0.131], ["F", "4b", 0.449, 0.1157, 0.5538], ["F", "4b", 0.4506, 0.328, 0.4542]], "relaxed_in": "r²SCAN+U (U = 1 eV on uranium)", "starting_structure": "a measured one from the Crystallography Open Database"}, "ground_state": {"method": "r²SCAN+U", "program": "our DFT code", "energy_above_hull_meV_per_atom": 0, "magnetic_order": "ferromagnetic", "kind_of_order_is_decided_in_this_method": false}, "notes_on_the_results": {"notes": ["The remaining notes are on the crystal's structure and ground state.", "The magnetic order is undecided, since the lowest states are too close to rank with confidence.", "The gap depends on the order: in r²SCAN+U and on the same k-points, another state, with a net moment of 4.0 μB per formula unit, has a gap that is 0.06 eV wider.", "The ground state's band edges weren't searched for again with spin–orbit coupling, so its gap with that may be too wide."]}, "run_times": {"this_property": ["Our DFT code, r²SCAN+U single point with Bader charges (36 atoms, 96 k-points, spin-polarised): 5.0 min on 16 vCPUs (AMD EPYC)."]}}